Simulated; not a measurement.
{"capacitor": "A film of wurtzite Zn₀.₆₇Mg₀.₃₃O (0001), 8 cation planes thick, at the polar bulk's lattice, between Ru(0001) electrodes", "model": "It's a periodic stack at 0 K, which starts as one domain with abrupt, coherent interfaces, though the search may move their outermost anions. One slab of the electrode joins the film's top to the next image's bottom, which shorts the capacitor. The cell's area is 81.7 Å², each plane has 9 of the film's cations, and the electrodes are strained onto it. The alloy is one ordered arrangement, with the same composition in every layer, and its rarer cations in zigzag chains of neighbours across the film, so its gap can differ from a random alloy's. Unless a change is named, the film starts stoichiometric, in whole bilayers. Polarisation is counted from the flat, layered form's, so it points to the metal-polar face.", "method": "Plane-wave PAW DFT in VASP 6.6.1 at 520 eV, with 2 irreducible k-points, Gaussian smearing of 0.15 eV and no spin. For each face the learned potential PET-MAD proposed structures, from a basin-hopping search of the registry and the outermost atoms' places, at one orientation of the electrode. Where it found several low ones, they were ranked by three DFT steps each, in a film of 6 cation planes whose middle was held as in the bulk. The whole stack's atoms and its third cell vector were then relaxed in r²SCAN+rVV10, with PET-MAD proposing the steps. Every other method is a single point on that structure. A barrier is the distance from the Fermi level to the film's band edge, extrapolated to its outermost cations along the straight line of the electrostatic potential at its middle's atoms, whose slope is the field. In a polar (001) fluorite that line is fitted with a tail from each face, which falls to 31% a plane, so its field is the one that the middle would have without the faces' distortions. r²SCAN+rVV10's edges are those of a crystal that repeats the film's middle, on a Γ-centred mesh and without spin–orbit coupling. Each other method's edges are those, moved by its difference from r²SCAN+rVV10 in the bulk. r²SCAN+rVV10, PBEsol, LDA and RPBE, whose gaps are too small, are each self-consistent in the whole stack. The values with HSE06's edges keep r²SCAN+rVV10's potential and Fermi level in the stack. The polarisation is the Berry phase of the crystal that repeats the middle, and the displacement field adds the electrons' response to the film's field, by PBEsol's optical permittivity. A layer's offset is null where it lacks a fifth or more of the bulk's anions. A contact is a pair within 1.2 times the sum of its covalent radii, and isn't a bond where anions lie between two metals.", "known_errors": "These ideal interfaces miss our marks against measured ones, which are rough, oxidised and full of defects. Our 52 barriers with HSE06's edges are a mean of 0.6 eV (28%) off, counting three that we couldn't calculate as wholly wrong, and their changes between electrodes 0.47 eV (94%), with 71% of signs right. In GaN the Fermi level always came out too near the valence band, by up to 1.2 eV. In our own tests, HSE06 in the whole stack differed from its edges alone by a mean of 0.15 eV, and by up to 0.7 (25%). An electrode twice as thick moved two stacks' barriers by up to 0.07 eV (3%), and Quantum ESPRESSO matched VASP's PBEsol barriers to a mean of 0.01 eV (under 1%). The barriers' changes on switching also miss our mark. Eight are a mean of 0.7 eV (130%) from measured ones, which is worse than guessing no change. SrRuO₃'s screening length on BaTiO₃ is 2.1 and 3.4 times two measured ones. An electrode twice as thick moved two stacks' changes by 0.05 eV (14 and 10%). Faces of nearly the same energy can have very different barriers, and the search can miss a lower one. Between HfO₂, Hf₀.₅Zr₀.₅O₂ and ZrO₂ on one electrode, beyond the usual shift between those films, 30% of the barriers differed by over 0.25 eV (14% of their mean), and the worst by 2.5 eV, which can reverse the change on switching. So such a difference may come from the face that was found, and not from the film or electrode.", "numerical_checks": "The relaxation took 8 DFT points, and left a largest force of 0.029 eV/Å. A single point with spin ended with no moment over 0.05 µB. A finer k-mesh moves PBEsol's barriers by up to 0.034 eV (2.1% of its gap), and the voltage across the film from 0.954 to 0.906 V (by 5%).", "doubts": ["Some of these results are doubtful; see the notes after them."], "the_film's_bulk": {"lattice": "stress-free", "atoms_in_its_cell": 12, "that_cell's_r²SCAN+rVV10_edges_A": [5.607, 5.609, 5.167], "angles_deg": [90.0, 90.0, 120.0], "gaps_eV": {"r²SCAN+rVV10": 2.15, "PBEsol": 1.62, "LDA": 1.66, "RPBE": 1.83, "HSE06": 3.45}, "the_polar_phase's_r²SCAN+rVV10_polarisation_across_the_film_uC_per_cm2": 82.8, "its_PBEsol_optical_permittivity": 4.1}, "the_electrodes": {"crystal": "hcp Ru", "face": "Ru(0001)", "r²SCAN+rVV10_bulk_a_b_c_A": [2.699, 2.699, 4.255], "principal_strains_to_fit_the_film_percent": [-0.2, -0.2], "atomic_planes": 6, "atoms_in_its_first_plane": {"Ru": 13}}, "on_switching": {"about": "The downward state is the upward one inverted. Each polarity has its own lowest interfaces, so these include any change in their bonding or registry, which a real electrode may not follow. The effective screening length is ε₀ times the barrier's change over the displacement field's, and is negative where that bonding outweighs the imperfect screening.", "either_electrode": {"electron_barrier_with_the_polarisation_pointing_away_less_towards_it_eV": {"r²SCAN+rVV10": -1.06, "PBEsol": -0.95, "LDA": -0.95, "RPBE": -0.99, "the_methods_agree_in_sign": "yes", "PBEsol_on_a_finer_k-mesh": -0.91}, "r²SCAN+rVV10_effective_screening_length_A": -0.053}}, "polarised_upwards": {"outcome": "It stays polar, with 103% of the bulk's polarisation across its middle.", "between_the_outermost_cation_planes_A": 18.21, "barriers_at_the_bottom_and_top_eV": {"HSE06's edges on r²SCAN+rVV10's line-up": {"for_electrons": [0.12, 1.18], "for_holes": [3.32, 2.26]}, "r²SCAN+rVV10": {"for_electrons": [-0.27, 0.78], "for_holes": [2.4, 1.34]}, "PBEsol": {"for_electrons": [-0.48, 0.47], "for_holes": [2.08, 1.13]}, "LDA": {"for_electrons": [-0.47, 0.48], "for_holes": [2.12, 1.16]}, "RPBE": {"for_electrons": [-0.36, 0.64], "for_holes": [2.17, 1.18]}, "PBEsol_on_a_finer_k-mesh": {"for_electrons": [-0.45, 0.46], "for_holes": [2.05, 1.14]}}, "upward_field_in_the_film_MV_per_cm": {"r²SCAN+rVV10": 5.8, "PBEsol": 5.2, "LDA": 5.2, "RPBE": 5.5}, "r²SCAN+rVV10_in_the_middle": {"upward_polarisation_of_its_structure_at_no_field_uC_per_cm2": 85.4, "upward_displacement_field_uC_per_cm2": 87.5, "strain_across_the_film_percent": 0.4}, "r²SCAN+rVV10_cation_planes_from_the_bottom": {"height_A": [0.0, 2.59, 5.19, 7.78, 10.37, 12.97, 15.56, 18.21], "cations'_offset_above_their_layer's_anions_A": [0.61, 0.63, 0.63, 0.63, 0.63, 0.63, 0.63, 0.69], "that_offset_in_the_bulk_A": [0.61, 0.61, 0.61, 0.61, 0.61, 0.61, 0.61, 0.61], "states_at_the_Fermi_level_per_eV_and_cation": [0.017, 0.0016, 0.00042, 0.00014, 9.4e-05, 0.00039, 0.0073, 0.058], "cations'_mean_Bader_charge_e": [1.39, 1.4, 1.41, 1.41, 1.41, 1.41, 1.4, 1.23]}, "r²SCAN+rVV10_interfaces": {"bottom": {"outermost_cations_to_the_electrode's_first_plane_A": 2.73, "that_plane's_buckling_A": 0.16, "outermost_non-metals'_heights_beyond_those_cations_A": {"O": [0.54, 0.56, 0.58, 0.6, 0.6, 0.61, 0.63, 0.66, 0.75]}, "contacts_from_the_film_to_the_electrode": [{"pair": "O–Ru", "per_nm2": 12.2, "shortest_and_mean_A": [2.12, 2.29]}, {"pair": "Zn–Ru", "per_nm2": 11.0, "shortest_and_mean_A": [2.77, 2.99]}, {"pair": "Mg–Ru", "per_nm2": 7.3, "shortest_and_mean_A": [2.88, 3.1]}], "Bader_charge_of_the_electrode's_nearer_half_e_per_nm2": 2.72, "outermost_non-metals'_mean_Bader_charges_e": {"O": -1.3}, "search": "PET-MAD relaxed 192 structures, and DFT tried 2. In J/m² over the chosen one they had 0.00, 0.00 in r²SCAN+rVV10, roughly, and 0.00, 0.28 on PET-MAD."}, "top": {"outermost_cations_to_the_electrode's_first_plane_A": 2.52, "that_plane's_buckling_A": 0.1, "outermost_non-metals'_heights_beyond_those_cations_A": {"O": [-0.71, -0.71, -0.69, -0.69, -0.68, -0.68, -0.68, -0.68, -0.68]}, "contacts_from_the_film_to_the_electrode": [{"pair": "Zn–Ru", "per_nm2": 15.9, "shortest_and_mean_A": [2.62, 2.8]}, {"pair": "Mg–Ru", "per_nm2": 7.3, "shortest_and_mean_A": [2.84, 3.02]}], "Bader_charge_of_the_electrode's_nearer_half_e_per_nm2": -1.89, "outermost_non-metals'_mean_Bader_charges_e": {"O": -1.4}, "search": "PET-MAD relaxed 192 structures, and DFT tried 4. In J/m² over the chosen one they had 0.00, 0.21, 0.22, 0.27 in r²SCAN+rVV10, roughly, and 0.00, 0.18, 0.18, 0.27 on PET-MAD."}}, "r²SCAN+rVV10_structure": {"formula": "Zn48O72Mg24Ru78", "cell_A": [[0.0, 9.716, 0.0], [-8.411, 4.858, 0.0], [-3.74, 2.551, 33.979]], "only_these_atoms_are_printed": "those from 0.7 Å inside the outermost cations' planes to 3.7 Å outside", "atoms_x_y_z_A": "Ru -2.60 11.09 -2.81; Ru -0.67 3.25 -2.79; Ru -0.08 0.69 -2.78; Ru -7.81 12.58 -2.78; Ru -5.26 11.84 -2.76; Ru -7.12 10.03 -2.76; Ru -1.90 8.43 -2.72; Ru -3.31 3.91 -2.71; Ru -4.48 9.28 -2.70; Ru -1.29 5.78 -2.70; Ru -6.51 7.44 -2.68; Ru -5.94 4.75 -2.67; Ru -3.90 6.59 -2.65; O -0.94 1.56 -0.75; O -6.56 11.28 -0.66; O -1.04 8.19 -0.63; O -3.64 3.29 -0.61; O -0.99 4.96 -0.60; O -3.90 9.69 -0.60; O -6.64 7.97 -0.58; O -6.50 4.77 -0.56; O -3.80 6.51 -0.54; Zn -2.85 11.29 -0.06; Zn -0.11 3.25 -0.04; Zn -0.03 6.58 -0.04; Zn -5.53 12.88 -0.02; Mg -8.40 4.85 0.01; Mg -5.75 9.63 0.02; Zn -2.89 8.13 0.03; Zn -5.65 6.42 0.05; Mg -2.83 4.93 0.05; O -5.60 12.94 17.52; O -2.84 11.34 17.52; O -5.62 6.45 17.53; O -0.08 9.71 17.53; O -0.03 3.22 17.53; O -2.80 8.02 17.53; O -8.39 11.37 17.54; Mg -0.95 4.88 18.07; Mg -3.73 9.67 18.07; Mg -6.61 4.83 18.08; Zn -6.55 8.09 18.16; Zn -1.00 1.62 18.28; Zn -3.74 6.39 18.28; Zn -6.51 11.35 18.29; Zn -3.75 3.22 18.32; Zn -0.95 8.08 18.35; Ru -2.68 2.05 20.68; Ru -5.29 12.51 20.69; Ru -3.34 4.70 20.69; Ru -7.87 13.25 20.72; Ru -1.40 6.56 20.72; Ru -2.03 9.16 20.72; Ru -7.23 10.64 20.75; Ru -4.00 7.30 20.75; Ru -0.08 1.31 20.75; Ru -4.65 9.89 20.76; Ru -0.73 3.91 20.76; Ru -5.92 5.45 20.77; Ru -6.57 8.04 20.78"}}, "notes_on_the_results": {"doubts": ["In this stack, in r²SCAN+rVV10 a band edge at a face is within 0.3 eV of the Fermi level or past it, so carriers may spill into the film and screen it more than they would with the true gap."]}, "run_times": ["r²SCAN+rVV10 relaxation of the film's bulk crystal in VASP (12 atoms): 1,563 s on 32 vCPUs (AMD EPYC).", "r²SCAN+rVV10, PBEsol, LDA, RPBE, TASK band edges of the film's bulk crystal in VASP (12 atoms): 233 s on 32 vCPUs (AMD EPYC).", "HSE06 band edges of the film's bulk crystal in VASP (12 atoms): 1,247 s on 32 vCPUs (AMD EPYC).", "r²SCAN+rVV10 Berry phases and PBEsol optical permittivity of the film's bulk crystal in VASP (12 atoms): 594 s on 32 vCPUs (AMD EPYC).", "r²SCAN+rVV10 relaxation of an electrode's bulk crystal in VASP (2 atoms): 217 s on 16 vCPUs (AMD EPYC).", "search for an interface's structure with the learned potential PET-MAD, 2 runs (150 atoms): 509 to 743 s each on 32 vCPUs (AMD EPYC, Intel Xeon).", "first relaxation of a capacitor with the learned potential PET-MAD, 6 runs (186 to 222 atoms): 16 to 47 s each on 8 vCPUs (AMD EPYC).", "r²SCAN+rVV10 relaxation of a capacitor in VASP, with steps from PET-MAD, 6 runs (186 to 222 atoms): 5,456 to 11,395 s each on 32 vCPUs (AMD EPYC).", "r²SCAN+rVV10 single point of a capacitor in VASP, with Bader charges by critic2 (222 atoms): 2,992 s on 32 vCPUs (Intel Xeon).", "PBEsol, LDA, RPBE single points of a capacitor in VASP (222 atoms): 3,121 s on 32 vCPUs (Intel Xeon).", "PBEsol single point of a capacitor in VASP (222 atoms): 3,541 s on 32 vCPUs (AMD EPYC).", "r²SCAN+rVV10 single point of a capacitor with spin in VASP (222 atoms): 6,001 s on 32 vCPUs (AMD EPYC).", "r²SCAN+rVV10 band edges and Berry phase of a crystal that repeats the film's middle in VASP (12 atoms): 78 s on 32 vCPUs (AMD EPYC)."]}